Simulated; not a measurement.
{"formula": "CaMoO4", "space_group": "C2/m", "property": "Seebeck coefficient against doping and temperature", "of": {"carriers": "holes"}, "method": {"name": "Boltzmann equation at a constant relaxation time, on r²SCAN's bands with spin–orbit coupling", "program": "The DFT code and BoltzTraP2 26.3.1", "known_error": "In our only tests with gaps over 1 eV in r²SCAN, on three oxides and TiCoSb, whose gaps reach 2.2 eV, it fell short of all 14 measured coefficients, typically by a third."}, "notes": ["BoltzTraP2 interpolated the bands from 47 k-points that symmetry leaves distinct, and misses further points near the edges by about 2 meV.", "Each mass is that of one parabolic band with as many holes and the same conductivity or Seebeck coefficient.", "The values without an axis are for grains of all orientations side by side. In so low a symmetry the axes are the conductivity's principal ones, which are found anew at each doping and temperature.", "While one sign of carrier conducts, the coefficient depends on how the relaxation time changes with energy, and not on its length. The second set of values has scattering in proportion to the density of states, which in doped crystals missed measurements by more, nearly always falling short, and sometimes had the wrong sign.", "Doping only moves the Fermi level in the static crystal's bands, which is crude at 10²¹ per cm³. Phonon drag and polarons are left out, and whether the crystal can be so doped or so heated isn't calculated.", "The remaining notes are on the crystal's structure and ground state.", "In a wide-gap oxide of Ti, V, Nb, Ta, Mo or W, the gap in r²SCAN is typically 0 to 15% below the measured edge of absorption, by our tests."], "caution": "Some of these results are doubtful; see the notes after them.", "values": {"net_doping_per_cm3": [1e+18, 1e+19, 1e+20, 1e+21], "seebeck_coefficient_microvolt_per_K": {"300 K": [758, 560, 362, 166], "600 K": [843, 645, 447, 253], "900 K": [879, 681, 483, 285]}, "seebeck_coefficient_with_scattering_by_density_of_states_microvolt_per_K": {"300 K": [752, 554, 356, 169], "600 K": [837, 639, 441, 246], "900 K": [868, 670, 471, 273]}, "seebeck_coefficient_by_axis_microvolt_per_K": {"best conducting": {"300 K": [744, 545, 346, 145], "600 K": [810, 612, 414, 218], "900 K": [847, 649, 450, 253]}, "second": {"300 K": [769, 571, 373, 182], "600 K": [854, 656, 458, 263], "900 K": [881, 682, 484, 286]}, "third": {"300 K": [850, 652, 456, 281], "600 K": [932, 734, 536, 335], "900 K": [944, 746, 547, 346]}}, "conductivity_over_relaxation_time_1e18_per_ohm_m_s": {"300 K": [0.0013, 0.013, 0.12, 1.1], "600 K": [0.00092, 0.0092, 0.092, 0.88], "900 K": [0.00081, 0.0081, 0.081, 0.79]}, "conductivity_over_relaxation_time_by_axis_1e18_per_ohm_m_s": {"best conducting": {"300 K": [0.0024, 0.024, 0.24, 2.0], "600 K": [0.0014, 0.014, 0.14, 1.3], "900 K": [0.0011, 0.011, 0.11, 1.0]}, "second": {"300 K": [0.0011, 0.011, 0.11, 0.96], "600 K": [0.00091, 0.0091, 0.091, 0.88], "900 K": [0.00082, 0.0082, 0.082, 0.81]}, "third": {"300 K": [0.00025, 0.0025, 0.024, 0.24], "600 K": [0.00041, 0.0041, 0.041, 0.44], "900 K": [0.00052, 0.0052, 0.052, 0.54]}}, "fermi_level_below_the_valence_band_top_eV": {"300 K": [-0.19, -0.13, -0.07, 0.0], "600 K": [-0.41, -0.3, -0.18, -0.05], "900 K": [-0.66, -0.48, -0.3, -0.11]}, "conductivity_mass_in_electron_masses": {"300 K": [22, 22, 23, 27], "600 K": [31, 31, 31, 32], "900 K": [35, 35, 35, 36]}, "seebeck_mass_in_electron_masses": {"300 K": [7.8, 7.8, 7.7, 7.1], "600 K": [7.5, 7.5, 7.5, 7.5], "900 K": [6.6, 6.6, 6.6, 6.5]}, "highest_power_factor_over_relaxation_time_1e10_W_per_m_K2_s": {"300 K": 3.0, "600 K": 5.6, "900 K": 6.4}, "doping_at_that_power_factor_per_cm3": {"300 K": 7e+20, "600 K": 1e+21, "900 K": 1e+21}, "seebeck_coefficient_at_that_power_factor_microvolt_per_K": {"300 K": 191, "600 K": 253, "900 K": 285}, "gap_of_these_bands_eV": 4.42}, "structure": {"cell": {"a": 10.997, "b": 10.059, "c": 7.465, "beta": 103.58}, "sites": [["Ca", "4g", 0, 0.1879, 0], ["Ca", "4i", 0.2117, 0, 0.3663], ["Mo", "4h", 0, 0.25, 0.5], ["Mo", "4i", 0.2684, 0, 0.9029], ["O", "4i", 0.1453, 0, 0.0316], ["O", "4i", 0.202, 0, 0.6658], ["O", "8j", 0.0445, 0.1551, 0.3218], ["O", "8j", 0.1272, 0.3491, 0.6037], ["O", "8j", 0.1418, 0.3566, 0.0397]], "relaxed_in": "r²SCAN", "starting_structure": "a guess, made by putting other elements into another crystal's structure, and relaxing or resizing it with learned potentials"}, "ground_state": {"method": "r²SCAN", "program": "dft", "energy_above_hull_meV_per_atom": 70, "magnetic_order": "none"}, "notes_on_the_results": {"notes": ["The holes are so heavy that they may hop rather than move in bands, which the calculation assumes.", "The bands have a gap of 4.42 eV, against a gap of 4.42 eV without spin–orbit coupling.", "Within 0.3 eV of their top, the valence bands have maxima at Γ (one valley), at the zone-boundary point k = (1, 0, −0.5) (one valley, 0.06 eV lower), at the zone-boundary point k = (1, 0, −0.5) (one valley, 0.09 eV lower), at the zone-boundary point k = (1, 0, −0.5) (one valley, 0.20 eV lower) and further off at other points. Here k is in the reciprocal axes of the conventional cell. Valleys with a barrier of under 15 meV between them count as one.", "The highest power factor is sought among the dopings of 10¹⁷ to 10²¹ per cm³ that give the coefficient the carriers' own sign, and leave the Fermi level within 0.5 eV of the gap. At 600 and 900 K it is still rising at one of those limits.", "The remaining notes are on the crystal's structure and ground state.", "The crystal lies 70 meV per atom above another structure of this formula, a measured one (COD 1570754) in space group I4_1/a."]}, "run_times": {"this_property": ["r²SCAN+SOC single point with band energies, 2 runs (24 atoms, 24 k-points): 33 s (bands at 33 k-points) and 49 s (bands at 46 k-points) on 16 vCPUs (AMD EPYC).", "BoltzTraP2, band interpolation and Boltzmann transport (24 atoms, 28 bands, 47 irreducible k-points): 8 s on 4 vCPUs (AMD EPYC).", "BoltzTraP2, band interpolation and search for valleys (24 atoms, 28 bands, 47 irreducible k-points): 3 s on 4 vCPUs (AMD EPYC).", "Together these used 23 vCPU-minutes."]}}